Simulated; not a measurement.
{"formula": "Ca2GeN2", "space_group": "P4_2/mbc", "property": "electron–phonon coupling and superconductivity", "method": {"name": "An attempt at harmonic phonons and their coupling to the electrons by linear response in PBEsol, without spin–orbit coupling, and then at the isotropic Eliashberg equations, with an assumed μ* of 0.13, the conventional value (arXiv:cond-mat/9604124), which we take at the phonons' root mean square energy", "program": "dft", "known_error": "In our tests on 33 superconductors, which were without spin–orbit coupling, it missed the measured transition temperatures by a factor of about two on average, and 19 values of λ that are inferred from experiment by a factor of 1.4. Those runs had passed the checks that this one failed."}, "notes": ["It's in PBEsol since the DFT code's linear response in r²SCAN, as we've set it up, could have outlasted the time that we give a run."], "caution": "Some of these results are doubtful; see the notes after them.", "structure": {"cell": {"a": 11.157, "c": 5.016}, "sites": [["Ca", "8h", 0.021, 0.35, 0], ["Ca", "8h", 0.1327, 0.9248, 0], ["Ge", "8h", 0.2454, 0.6558, 0], ["N", "8h", 0.0898, 0.1358, 0], ["N", "8h", 0.1634, 0.5092, 0]], "relaxed_in": "r²SCAN", "starting_structure": "a measured one from the Crystallography Open Database"}, "values": {"electron_phonon_coupling_lambda": null, "superconducting_temperature_K": null}, "ground_state": {"method": "r²SCAN", "program": "dft", "energy_above_hull_meV_per_atom": 0, "magnetic_order": "none"}, "notes_on_the_results": {"notes": ["No value is given. It is a semimetal or a poor metal, with a plasma energy of 0.7 eV in PBEsol, whose few carriers depend too much on the functional and the mesh.", "The run's numbers follow all the same. They may be far off.", "The DFT code relaxed the crystal again in PBEsol, where its volume is 2.0% smaller. Linear response gave its harmonic phonons and their coupling to the electrons, on a mesh that stands for a supercell 11 Å wide. The electrons' smearing of 0.4 eV, with which the phonons were calculated, can hide a weak charge-density wave. For the sums over the Fermi surface, the phonons and their coupling were interpolated onto a much denser mesh.", "Coupling: λ = 0.08, with 0.05 states per eV per atom at PBEsol's Fermi level. The phonons that couple have a logarithmic mean of 33.1 meV and a root mean square of 44.7 meV, so λ⟨ω²⟩ = 161 meV². That product goes inversely as the mass of the atoms that move, so it weighs light atoms most, and compares the strength of scattering only between crystals of like masses. The highest phonon is 82.0 meV.", "Phonons under 34.2 meV give half of λ. By wavevector, the 6% of the zone that couples most strongly gives half. The three lowest of the 120 branches give 1%. By the atoms that move, Ca gives 0.03, Ge gives 0.02 and N gives 0.04.", "Transition: the isotropic Eliashberg equations give none down to 0.1 K with an assumed repulsion of μ* = 0.13, or even 0.10.", "The coupling makes the electrons 1 + λ = 1.08 times as heavy, and with that their heat capacity over the temperature is γ = 0.70 mJ/(mol K²) per formula unit. The bands alone give a plasma energy of E = 0.7 eV and a Fermi speed of v = 0.21 × 10⁶ m/s, in the mean over directions. With no isotropic transition, no gap, penetration depth or coherence length is given.", "With an eighth of the points on the mesh for the Fermi surface, λ comes out 5% higher. That is usually mostly the coarser mesh's own error, and no error bar. The full mesh's density of states is within 3% of the converged one. The phonons' own mesh wasn't refined. The phonons were calculated directly at none of the wavevectors that would double the primitive cell, so an instability there could be missed.", "The remaining notes are on the crystal's structure and ground state.", "Learned potentials relaxed some other structures of this formula and put them higher, and DFT didn't calculate them, so one may still be lower.", "The ground state's bands, in r²SCAN, touch or overlap only slightly, and that functional can close a real gap."]}, "run_times": {"this_property": ["PBEsol single point (40 atoms, 16 k-points): 44 s on 4 vCPUs (Intel Xeon).", "PBEsol single point (40 atoms, 160 k-points): 14 s on 16 vCPUs (AMD EPYC).", "PBEsol relaxation (40 atoms, 72 k-points, 5 steps): 18 s on 16 vCPUs (AMD EPYC).", "PBEsol DFPT electron–phonon coupling with its ground state, Boltzmann resistivity and Eliashberg equations (40 atoms, 81 k-points, 3-point q-mesh, 1,536-point fine k- and q-mesh): 1.9 h on 60 vCPUs (Intel Xeon).", "Together these used 114 vCPU-hours."]}}